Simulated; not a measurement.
{"formula": "LiPbBiBr6", "space_group": "P-31c", "property": "electric field gradients and quadrupole couplings", "method": {"name": "r²SCAN+rVV10", "program": "dft", "known_error": "In our tests on 74 crystals, 83 quadrupole couplings of various elements lay typically 10% from the measured ones, and within 25% four times in five, though small ones can be far off."}, "notes": ["The gradients are for atoms at rest. Vzz is the tensor's principal value of largest size. A coupling is the size of eQVzz/h, for the isotope's tabulated quadrupole moment Q (Stone, IAEA, INDC(NDS)-0833, 2021, and for Bi arXiv:2503.19488). The gradients are calculated with harder PAW data than usual, which can change the gradients at elements other than Bi by about a tenth.", "Spin–orbit coupling is left out, which can move the gradients at and beside Pb and Bi. In our tests it moved some heavy elements' by next to nothing, and Bi's in Bi₂Se₃ by over half.", "The remaining notes are on the crystal's structure and ground state.", "Without spin–orbit coupling, the gap in r²SCAN+rVV10 of a compound of Pb, Bi or Po can be far wider than the real one, as it is in PbTe and Bi₂Te₃.", "With spin–orbit coupling a gap in r²SCAN+rVV10 is usually too narrow, so it needn't be nearer the real one than the gap without."], "structure": {"cell": {"a": 7.087, "c": 13.084}, "sites": [["Li", "2c", "1/3", "2/3", 0.25], ["Pb", "2b", 0, 0, 0], ["Bi", "2d", "2/3", "1/3", 0.25], ["Br", "12i", 0.0152, 0.3628, 0.1276]], "relaxed_in": "r²SCAN+rVV10", "starting_structure": "a calculated one from the Alexandria database"}, "values": {"sites": {"Li": {"Vzz_1e21_V_per_m2": -0.007, "asymmetry": 0.0, "isotope": "7Li", "quadrupole_coupling_size_MHz": 0.0069, "highest_NQR_line_MHz": 0.0034}, "Pb": {"Vzz_1e21_V_per_m2": 0.64, "asymmetry": 0.0}, "Bi": {"Vzz_1e21_V_per_m2": 1.87, "asymmetry": 0.0, "Vzz_axis": "along c", "isotope": "209Bi", "quadrupole_coupling_size_MHz": 19.1, "highest_NQR_line_MHz": 3.18}, "Br": {"Vzz_1e21_V_per_m2": 22.2, "asymmetry": 0.76, "isotope": "79Br", "quadrupole_coupling_size_MHz": 166, "highest_NQR_line_MHz": 90.4}}}, "ground_state": {"method": "r²SCAN+rVV10", "program": "dft", "energy_above_hull_meV_per_atom": 19, "magnetic_order": "none"}, "notes_on_the_results": {"notes": ["By Löwdin's projections, Bi's p orbital along the axis of Vzz holds 0.66 electrons, and the two across it 0.67 each on average. These counts move charge from anions to cations, so they compare only between sites with like neighbours, and to about 0.03 electron. In our tests an imbalance of under 0.2 electron followed the gradient poorly."]}, "run_times": {"this_property": ["r²SCAN+rVV10 single point with electric field gradients (18 atoms, 75 k-points, 800 eV cutoff): 49 s on 16 vCPUs (Intel Xeon).", "r²SCAN+rVV10 single point (18 atoms, 75 k-points): 11 s on 16 vCPUs (Intel Xeon).", "Together these used 16 vCPU-minutes."]}}